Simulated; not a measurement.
{"formula": "Ba4PtAg", "space_group": "P4/mmm", "property": "relaxed structure and formation energy", "method": {"name": "r²SCAN", "program": "our DFT code", "known_error": "On alloys and other crystals with few anions or none in our tests, it missed measured formation enthalpies by 0.05 eV per atom and volumes by 1.5% on average. Its competing phases and elements may have used any of our builds. Put on one zero, their energies agreed within 0.13 meV per atom in nine of ten, but about one magnetic run in fifty ended in another state."}, "notes": ["A learned potential took the relaxation's first steps, and DFT finished it. No distortion of lower symmetry was looked for, except any that an order of spins or orbitals brings, so the crystal may be unstable against one.", "The values with spin–orbit coupling rest on a further run, with no atom moved. All the others leave it out. In our tests on six compounds, our DFT code and VASP differed by 0.01 eV per atom on average in the coupling's effect on the formation energy.", "The hull is built from a list of measured and predicted phases of these elements, in the same method. Most of those were relaxed by a learned potential and then loosely by DFT, which in a few left the potential's cell as it was.", "In our tests the cohesive energies of 22 transition metals missed by 0.4 eV per atom on average, and a compound carries its elements' errors in proportion.", "The states at the Fermi level are averaged over about 0.1 eV.", "The formation energy is relative to bcc Ba, fcc Pt and fcc Ag.", "Our list of phases has no other structure of this formula, so none was compared."], "structure": {"cell": {"a": 5.541, "c": 7.916}, "sites": [["Ba", "4i", 0, 0.5, 0.236], ["Pt", "1a", 0, 0, 0], ["Ag", "1d", 0.5, 0.5, 0.5]], "relaxed_in": "r²SCAN", "before_relaxation": {"source": "a calculated one from the Alexandria database", "space_group": "P4/mmm", "cell": {"a": 5.606, "c": 7.998}, "sites": [["Ba", "4i", 0, 0.5, 0.2368], ["Pt", "1a", 0, 0, 0], ["Ag", "1d", 0.5, 0.5, 0.5]]}}, "values": {"formation_energy_eV_per_atom": -0.404, "energy_above_hull_meV_per_atom": 71, "cohesive_energy_eV_per_atom": 3.19, "band_gap_eV": 0.0, "states_at_fermi_level_per_eV_per_atom": 0.68, "unenhanced_sommerfeld_coefficient_mJ_per_K2_per_mol_of_atoms": 1.59, "density_g_per_cm3": 5.82, "volume_Å3_per_atom": 40.51, "magnetic_order": "none", "formation_energy_with_spin_orbit_eV_per_atom": -0.384, "band_gap_with_spin_orbit_eV": 0.0, "states_at_fermi_level_with_spin_orbit_per_eV_per_atom": 0.66, "dimensions_of_bonding": 3, "is_polar": false, "nearest_neighbours_Å": {"Ba–Pt": 3.34, "Ba–Ag": 3.47}, "neighbours": {"Ba": "2 Pt at 3.34 Å, 2 Ag at 3.47 Å and 6 Ba (1 at 3.74, 4 at 3.92 and 1 at 4.18 Å)", "Pt": "8 Ba at 3.34 Å [cube]", "Ag": "8 Ba at 3.47 Å [cube]"}, "lowest_mixture_of_other_formulas": [{"formula": "Ba3Pt", "space_group": "R-3", "share_of_atoms": 0.667, "formation_energy_eV_per_atom": -0.579, "structure_is_from": "our own calculations"}, {"formula": "BaAg", "space_group": "Pnma", "share_of_atoms": 0.333, "formation_energy_eV_per_atom": -0.267, "structure_is_from": "the Materials Project"}], "energy_above_that_mixture_meV_per_atom": 71}, "notes_on_the_results": {"notes": ["No lower state came from starting with parallel spins."]}, "run_times": {"relaxation_and_ground_state": ["The learned potential PET-MAD, first guess at the structure, which DFT may not use (6 atoms): 12 s on 4 vCPUs (Intel Xeon).", "Our DFT code, r²SCAN single point, 4 runs (6 atoms): from 8 s (150 k-points, light settings) to 31 s (36 k-points, spin-polarised) on 4 vCPUs (Intel Xeon), summing to 75 s.", "Our DFT code, r²SCAN relaxation (6 atoms, 150 k-points, 5 steps): 30 s on 4 vCPUs (Intel Xeon).", "Our DFT code, r²SCAN relaxation (6 atoms, 392 k-points, 4 steps): 13 s on 16 vCPUs (Intel Xeon).", "Our DFT code, r²SCAN single point with band energies (6 atoms, 245 k-points, bands at 100 k-points): 28 s on 4 vCPUs (Intel Xeon).", "Our DFT code, r²SCAN single point with density of states (6 atoms, 72 k-points, 576-point k-mesh for the density of states): 20 s on 4 vCPUs (Intel Xeon).", "Our DFT code, r²SCAN+SOC single point with density of states (6 atoms, 72 k-points, 576-point k-mesh for the density of states): 24 s on 16 vCPUs (Intel Xeon).", "Together these used 21 vCPU-minutes."]}}